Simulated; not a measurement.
{"formula": "NiAl3", "space_group": "Pnma", "property": "electron–phonon coupling and superconductivity", "method": {"name": "Harmonic phonons and their coupling to the electrons by linear response in r²SCAN, without spin–orbit coupling, and then the isotropic Eliashberg equations, with an assumed μ* of 0.13, the conventional value (arXiv:cond-mat/9604124), which we take at the phonons' root mean square energy", "program": "dft", "known_error": "In our tests on 39 superconductors it gave 0.3 to 5.5 times the measured transition temperature, and typically 1.3 times, on 20 its λ was typically 1.5 times the value inferred from experiment, and a few metals that hardly superconduct, or don't, got transitions of up to 12 K."}, "notes": ["The mesh of phonons stands for a supercell 12 Å wide. The electrons' smearing of 0.4 eV, with which the phonons were calculated, can hide a weak charge-density wave. For the sums over the Fermi surface, the phonons and their coupling were interpolated onto a much denser mesh.", "A transition temperature of zero means that none was found down to 0.1 K."], "caution": "Some of these results are doubtful; see the notes after them.", "values": {"electron_phonon_coupling_lambda": 0.32, "lambda_by_the_element_that_moves": {"Ni": 0.09, "Al": 0.23}, "three_lowest_branches_share_of_lambda_percent": 14, "most_strongly_coupled_share_of_the_zone_that_gives_half_of_lambda_percent": 45, "superconducting_temperature_K": 0.0, "superconducting_temperature_at_other_mu_star_K": {"0.10": 0.24, "0.16": 0}, "superconducting_temperature_anisotropic_K": 0.0, "sommerfeld_coefficient_with_phonon_enhancement_mJ_per_K2_per_mol_of_formula_units": 3.4, "states_of_both_spins_at_fermi_level_per_eV_per_atom": 0.27, "plasma_energy_eV": 5.0, "root_mean_square_fermi_speed_1e6_m_per_s": 0.7, "coupling_weighted_logarithmic_mean_phonon_energy_meV": 24, "coupling_weighted_root_mean_square_phonon_energy_meV": 28, "lambda_times_mean_square_phonon_energy_meV2": 250, "phonon_energy_below_which_half_of_lambda_lies_meV": 25, "highest_phonon_energy_meV": 52}, "structure": {"cell": {"a": 6.587, "b": 7.305, "c": 4.761}, "sites": [["Ni", "4c", 0.1296, 0.25, 0.0558], ["Al", "4c", 0.4902, 0.25, 0.916], ["Al", "8d", 0.1707, 0.5568, 0.8657]], "relaxed_in": "r²SCAN", "starting_structure": "a calculated one from the Materials Project"}, "ground_state": {"method": "r²SCAN", "program": "dft", "energy_above_hull_meV_per_atom": 0, "magnetic_order": "none"}, "notes_on_the_results": {"notes": ["With an eighth of the points on the mesh for the Fermi surface, λ comes out 1% lower. The full mesh's density of states is within 3% of the converged one. The phonons' own mesh wasn't refined. At q = (0, 0.5, 0), q = (0, 0.5, 0.5), q = (0.5, 0.5, 0) and q = (0.5, 0.5, 0.5) in the reciprocal axes of the cell that is given, where a distortion would double the primitive cell, the phonons are merely interpolated, so an instability there could be missed."]}, "run_times": {"this_property": ["r²SCAN single point, 2 runs (16 atoms): 10 s (48 k-points) and 15 s (400 k-points) on 4 vCPUs.", "r²SCAN relaxation (16 atoms, 180 k-points, 2 steps): 10 s on 4 vCPUs (Intel Xeon 6975P-C).", "r²SCAN DFPT electron–phonon coupling with its ground state, Boltzmann resistivity and Eliashberg equations (16 atoms, 216 k-points, 8-point q-mesh, 4,096-point fine k- and q-mesh): 68 min on 60 vCPUs (Intel Xeon).", "Together these used 68 vCPU-hours."]}}